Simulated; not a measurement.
{"title": "Diffusion of Rh through NbC, by Nb vacancies", "series": ["Guests in NbC, on the Nb site", "Rh in conducting carbides, on a metal's site"], "method": "Plane-wave PAW DFT in our DFT code, in a neutral periodic cell of the ideal crystal, of fixed size, at 0 K, with no zero-point energy or spin–orbit coupling. The learned potential PET-OMat-S 1.0 proposed starting structures, and gives none of the values. r²SCAN relaxed them with quicker settings: a 2×2×2 k-mesh, a smearing of 0.2 eV, coarser grids, larger cores for a host's late metals, and plane waves that fade out around 390 eV. r²SCAN's energies are single points at those structures, on a 5×5×5 mesh (interpolated from a coarser one) with that cutoff at 450 eV and a search for lower electronic and magnetic states, and are extrapolated from a smearing of 0.1 eV to none. PBEsol, RPBE and optB86b-vdW gave single points on the coarse mesh, with spin only where r²SCAN has moments and with those structures stretched to each one's own lattice, and take r²SCAN's correction for the mesh.", "search": "The potential found 25 forms and tried 129 paths between them. r²SCAN then made 16 relaxations, screened the saddles that could matter by single points, and made 6 climbing-image elastic bands, from bent starts. No saddle's vibrations were calculated. The search allows one vacancy, within 5.8 Å of the guest, and at most one host atom on a wrong site, so it leaves out clusters of vacancies. This is diffusion through the perfect lattice, while in a real film grain boundaries are often much faster.", "definitions": "The migration barrier is the highest saddle of the lowest path found on which the guest can travel without end, over the defect's lowest form. The pair has to travel as a whole, so the vacancy must also get round the guest, or leave it and come back. A binding energy is positive where the two attract. The activation energies are the highest saddle over the lone guest on its site, with and without the cost of making the vacancy, and hold at low temperature while few guests are paired. But where a vacancy costs less than the binding energy, most guests on these sites are paired in equilibrium, so the one with equilibrium vacancies counts from the pair, and equals the migration barrier. Clusters aren't allowed for. A guest that prefers another sort of site has to pay that difference too. A removed host atom goes to a reservoir at either of two limits. Each is where the host meets that pure element (body-centred cubic Nb; diamond) or, if that comes first, where the other element's vacancies cost nothing. Each method has its own limits, which are named as in r²SCAN. These are outer bounds, which ignore antisites, the host's other compounds and any that the guest would form. A relaxation volume is by how much the defect would swell a free crystal, and directions are on the conventional cell's three axes.", "known_errors": "Against measurements, the main method's activation energies with equilibrium vacancies, taken at a pure element's chemical potential or midway between the two and not at these records' narrower limits, were 51% off on average (2.25 eV, and at worst 101% too high, for Mo in MoSi₂) for 10 cases in TiC, ZrC, NbC, NiAl, MoSi₂, TiSi₂, CoSi₂ and TiN, and 9 were too high. That misses our mark for the values. The other functionals erred alike. The cell's size and the search's limits explain a part. The rest, which wasn't tested, is probably that real samples are off stoichiometry, and diffuse by clusters of defects or along boundaries. So diffusion in a real film may be many decades faster. The barrier wasn't checked apart from the other terms. In tests, a final mesh 1.6 times as dense moved 9 barriers by 0.01 eV on average (0.4% of their size, and 0.03 eV at most), and 21 vacancies' formation energies by 0.03 eV on average (1.4% of their size, and 0.13 eV at most). Cells of twice the size moved 14 barriers by 0.09 eV on average (3.0% of their size, and 0.39 eV at most), and 12 vacancies' formation energies by 0.07 eV on average (2.3% of their size, and 0.29 eV at most). VASP in our DFT code's place moved 7 barriers by 0.01 eV on average (0.3% of their size, and 0.02 eV at most), and 4 vacancies' formation energies by 0.01 eV on average (0.3% of their size, and 0.02 eV at most). The search can miss a lower path or form. Of 53 routes that a test searched again, twice as hard and with other potentials, 4 ended with a saddle or a resting form over 0.1 eV lower, and 2 with one that much higher, by up to 23% of the barrier. Binding energies are less sure in proportion. The denser mesh moved 7 of them by 0.03 eV on average (9% of their size, and 0.06 eV at most), and the larger cells moved 10 by 0.04 eV (10%, and 0.14 eV at most).", "host": {"name": "NbC", "structure": "rock salt", "space_group": "Fm-3m (225)", "r²SCAN lattice constants, Å": [4.482, 4.482, 4.482], "r²SCAN bulk modulus, GPa": 311, "supercell": "128 sites, at least 12.68 Å from their images", "formation energy, eV per atom": {"r²SCAN": -0.69, "PBEsol": -0.63, "RPBE": -0.61, "optB86b-vdW": -0.65}, "r²SCAN mean Bader charges, e": {"Nb": 1.85, "C": -1.85}, "r²SCAN chemical potentials, in eV from the pure elements'": {"Nb-rich (where C vacancies cost nothing)": {"Nb": -1.32, "C": -0.06}, "C-rich": {"Nb": -1.38, "C": 0.0}}}, "values": {"migration barrier, eV": {"r²SCAN": 4.3, "PBEsol": 4.58, "RPBE": 4.16, "optB86b-vdW": 4.45}, "vacancy's formation energy, eV": {"against pure Nb": {"r²SCAN": 4.43, "PBEsol": 4.94, "RPBE": 4.22, "optB86b-vdW": 4.68}, "Nb-rich (where C vacancies cost nothing)": {"r²SCAN": 3.11, "optB86b-vdW": 3.5}, "C-rich": {"r²SCAN": 3.04, "optB86b-vdW": 3.38}}, "activation energy with equilibrium vacancies, eV": {"Nb-rich (where C vacancies cost nothing)": {"r²SCAN": 7.15, "optB86b-vdW": 7.73}, "C-rich": {"r²SCAN": 7.09, "optB86b-vdW": 7.61}}, "binding energy of the lowest pair, eV": {"r²SCAN": 0.26, "PBEsol": 0.22, "RPBE": 0.23, "optB86b-vdW": 0.22}, "activation energy at a fixed concentration of vacancies, eV": {"r²SCAN": 4.05, "PBEsol": 4.36, "RPBE": 3.93, "optB86b-vdW": 4.23}, "r²SCAN binding energy of a pair 5.49 Å apart, partly with the quicker settings, eV": -0.08, "the path's highest hop that moves the guest": {"in which": "the guest moves 2.66 Å", "its top over the lowest pair, eV": {"r²SCAN": 2.22, "PBEsol": 2.3, "RPBE": 2.04, "optB86b-vdW": 2.23}}, "directions": "That barrier is for travel in all three dimensions.", "agreement": "r²SCAN, PBEsol, RPBE and optB86b-vdW put the migration barrier from 4.16 to 4.58 eV, a spread of 10% of r²SCAN's value."}, "rates": {"about": "Each is log₁₀ of a rate in s⁻¹, as ν exp(−E/kT) with that functional's energy. ν is 4.6 THz, the frequency in a sine-shaped well of the limiting hop's r²SCAN height, length and mass. That leaves out the entropy and the number of equivalent hops, which can add two or more decades, and an error of 0.1 eV is 0.75 decades at 400 °C.", "one pair's passages over the highest saddle": {"100 °C": {"r²SCAN": -45.4, "PBEsol": -49.1, "RPBE": -43.5, "optB86b-vdW": -47.5}, "400 °C": {"r²SCAN": -19.5, "PBEsol": -21.6, "RPBE": -18.5, "optB86b-vdW": -20.7}, "800 °C": {"r²SCAN": -7.5, "PBEsol": -8.8, "RPBE": -6.9, "optB86b-vdW": -8.2}}}, "the lowest form, in r²SCAN": {"form": "The guest is on a site of Nb, 0.01 Å from its centre. Empty site: Nb (4.5 Å from the guest).", "guest's nearest atoms' distances, Å": {"C": [2.17, 2.23, 2.24, 2.24, 2.24, 2.26]}, "guest's Bader charge, e": 0.56, "guest's Bader volume, Å³": 12.8, "guest's moment, μB": 0.0, "relaxation volume, Å³": -4.5, "atoms around the guest (x y z from it, Å)": "C 2.17 -0.01 -0.01; C -0.01 2.23 -0.01; C -0.01 -0.01 2.24; C -0.01 0.00 -2.24; C -0.01 -2.24 0.00; C -2.26 -0.01 0.00; Nb -0.02 2.22 2.22; Nb 0.00 -2.23 -2.23; Nb -0.01 2.23 -2.24; Nb -2.26 2.21 0.01; Nb -0.01 -2.24 2.23; Nb -2.26 0.01 2.21; Nb 2.29 -0.01 2.19; Nb 2.29 2.19 -0.01; Nb -2.26 -2.22 -0.01; Nb -2.26 -0.01 -2.22; Nb 2.28 -0.01 -2.20; Nb 2.28 -2.21 -0.01"}, "the highest saddle, in r²SCAN": {"on a hop in which": "an atom of Nb moves 3.02 Å", "that atom's nearest atoms' distances, Å": {"C": [1.94, 2.04, 2.17, 2.17]}, "guest's nearest atoms' distances, Å": {"C": [1.99, 2.14, 2.14, 2.36, 2.36]}, "guest's Bader charge, e": 0.3, "guest's Bader volume, Å³": 13.1, "guest's moment, μB": 0.0, "relaxation volume, Å³": 3.9, "atoms around the guest (x y z from it, Å)": "C 0.18 -1.98 0.18; C 0.17 0.43 -2.09; C -2.09 0.43 0.17; C 2.29 0.47 0.27; C 0.27 0.47 2.30; Nb 1.16 2.10 1.16; Nb -2.10 -1.86 0.18; Nb 0.18 -1.86 -2.10; Nb -2.03 0.41 -2.02; C -0.08 2.93 -0.08; Nb 2.43 -1.82 0.17; Nb 0.16 -1.82 2.43; Nb 2.37 0.51 -2.05; Nb -2.05 0.51 2.37; Nb 0.20 2.68 -2.11; Nb -2.11 2.68 0.20; C -2.06 -1.83 -2.06"}, "path": {"about": "Energies here are r²SCAN's with the quicker settings, over form A, which is the lowest with the final ones. These hops can be repeated without end, and each round advances the guest by 1.58 Å along [1 1 0] on average.", "forms": {"A": {"energy, eV": 0.0, "form": "The guest is on a site of Nb, 0.01 Å from its centre. Empty site: Nb (4.5 Å from the guest)."}, "B": {"energy, eV": 0.45, "form": "The guest is on a site of Nb, 0.25 Å from its centre. Empty site: Nb (2.9 Å from the guest)."}}, "hops": [{"from": "B", "to": "B", "in which": "an atom of Nb moves 3.02 Å", "top, eV": 4.17}, {"from": "B", "to": "B", "in which": "the guest moves 2.66 Å", "top, eV": 2.16}]}, "notes_on_the_results": {"doubts": ["In PBEsol and RPBE, unlike r²SCAN, this ideal crystal would gain by forming vacancies or its elements at any chemical potentials, so they have no values at the limits. In PBEsol that may come only from a slight distortion of the perfect supercell."]}, "run_times": ["r²SCAN relaxation of the perfect supercell, in our DFT code (128 atoms): 99 s on 16 vCPUs (AMD EPYC).", "r²SCAN single points at the full cutoff, on the fine mesh with a search for lower electronic states, and on the coarse mesh, in our DFT code, 2 runs (127 to 128 atoms): 516 to 531 s each on 16 vCPUs (AMD EPYC).", "single points in PBEsol, RPBE, optB86b-vdW, in our DFT code, 2 runs (127 to 128 atoms): 107 to 116 s each on 8 vCPUs (AMD EPYC).", "relaxations of a reference crystal or molecule in each functional, in our DFT code, 8 runs (1 to 8 atoms): 4 to 13 s each on 8 vCPUs (AMD EPYC).", "a search for forms and paths with the learned potential PET-OMat-S 1.0, which only proposes structures (127 atoms): 2,720 s on 8 vCPUs (AMD EPYC).", "a stretch of the search for the lowest path, which is many r²SCAN relaxations and elastic bands, in our DFT code (127 atoms): 240 s on one H100.", "r²SCAN single points at the full cutoff, on the fine mesh with a search for lower electronic states, and on the coarse mesh, in our DFT code, 4 runs (127 to 128 atoms): 30 to 40 s each on one H100.", "single points in PBEsol, RPBE, optB86b-vdW, in our DFT code, 2 runs (127 to 128 atoms): 10 to 19 s each on one H100.", "a search for single sites' forms with the learned potential PET-OMat-S 1.0, which only proposes structures, 2 runs (127 to 128 atoms): 92 to 439 s each on 4 vCPUs (AMD EPYC).", "r²SCAN relaxations of one site, in our DFT code, 2 runs (127 to 128 atoms): 254 to 807 s each on 8 vCPUs (AMD EPYC, AMD EPYC 9755)."]}